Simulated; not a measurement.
{"formula": "In2ZrBr6", "space_group": "P4/mnc", "property": "orbital make-up of the electronic states", "method": {"name": "r²SCAN+rVV10, with Löwdin's projections of the states", "program": "our DFT code", "known_error": "In our tests on 61 crystals, our DFT code and VASP agreed within 0.05 eV on a centre and 1 point on a share nine times in ten, but another choice of orbitals often changes a share by 10 to 60% of itself, and typically moves a centre by 0.1 eV, or by 0.3 for an early metal's d and 0.7 for a metal's p."}, "notes": ["Our DFT code projects the states on free atoms' orbitals, made orthogonal by Löwdin's method, and our own script averages over energy, so counts and shares are approximate.", "A shell's centre is the mean energy of the middle 80% of its filled states, over all its element's atoms, and its marks are the means around their 10% and 90% points. Its count includes its share of the bonds, so a formally empty shell has one too.", "Energies are from the valence-band top, and states are counted down to −17 eV. A shell may have gaps between its marks, so its centre is a mean and needn't be a level. Weight in a distant band can pull a mark far out, and the centre too.", "The shares of the highest filled and the lowest empty state are means over any states that are degenerate with them. Those within 0.3 eV can differ, since a flatter band nearby can outweigh that state.", "The rest of the states lies in shells that aren't named, such as most elements' outer s, or in no orbital, as between the atoms. Most metals' empty p shells aren't projected on, so their neighbours' counts and shares take in part of that weight.", "These states are calculated without spin–orbit coupling, which would split Br 4p and In 5p.", "The remaining notes are on the crystal's structure and ground state.", "A real form can lie above another if it is made at high pressure or temperature. DFT can also misrank two forms, as r²SCAN puts rutile above anatase, and hcp Co above bcc.", "The gap of a halide in r²SCAN+rVV10 is typically 25 to 35% too narrow, by our tests."], "values": {"filled_shells": {"In 5s": {"electrons_per_atom": 2.0, "centre_eV": -2.09, "lower_mark_eV": -4.2, "upper_mark_eV": -0.2}, "In 5p": {"electrons_per_atom": 0.7, "centre_eV": null, "lower_mark_eV": null, "upper_mark_eV": -1.3}, "Zr 4d": {"electrons_per_atom": 2.5, "centre_eV": null, "lower_mark_eV": null, "upper_mark_eV": -1.5}, "Br 4p": {"electrons_per_atom": 5.3, "centre_eV": -2.08, "lower_mark_eV": -3.6, "upper_mark_eV": -0.8}}, "shares_within_0.3_eV_of_the_valence_band_top_percent": {"Br 4p": 55, "In 5s": 41, "Zr 4d": 2, "In 5p": 1, "the rest": 1}, "shares_within_0.3_eV_of_the_conduction_band_bottom_percent": {"Zr 4d": 77, "Br 4p": 11, "In 5p": 9, "the rest": 2}, "shares_of_the_highest_filled_state_percent": {"Br 4p": 53, "In 5s": 46, "the rest": 1}, "shares_of_the_lowest_empty_state_percent": {"Zr 4d": 82, "In 5p": 10, "Br 4p": 6, "the rest": 2}}, "structure": {"cell": {"a": 7.206, "c": 10.891}, "sites": [["In", "4d", 0, 0.5, 0.25], ["Zr", "2a", 0, 0, 0], ["Br", "4e", 0, 0, 0.2424], ["Br", "8h", 0.1943, 0.3071, 0]], "relaxed_in": "r²SCAN+rVV10", "starting_structure": "a calculated one from the Materials Project"}, "ground_state": {"method": "r²SCAN+rVV10", "program": "our DFT code", "energy_above_hull_meV_per_atom": 6, "magnetic_order": "none"}, "notes_on_the_results": {"notes": ["Part of In 5p lies far down, among the s bands, which pull its lower mark down to −14.4 eV, and can pull its centre too, which comes out at −4.49 eV, so neither is given as a value.", "Part of Zr 4d lies far down, among the s bands, which pull its lower mark down to −10.3 eV, and can pull its centre too, which comes out at −3.24 eV, so neither is given as a value.", "The remaining notes are on the crystal's structure and ground state.", "The crystal lies 6 meV per atom above another structure of this formula, one from OQMD in space group P2_1/c."]}, "run_times": {"this_property": ["Our DFT code, r²SCAN+rVV10 single point with density of states (18 atoms, 48 k-points, 320-point k-mesh for the density of states): 23 s on 16 vCPUs (AMD EPYC)."]}}